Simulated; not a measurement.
{"formula": "CsRbZn2As2", "space_group": "P-3m1", "property": "spin–orbit splittings at the band edges", "method": {"name": "r²SCAN with spin–orbit coupling", "program": "dft", "known_error": "In our tests on 11 semiconductors with no atom heavier than tellurium, r²SCAN's split-off energies were typically 5% under the measured ones (in Carrier and Wei, arXiv:cond-mat/0403409), while its gaps are usually too narrow, and its spin splittings have had only one test against measurement (Sakano et al., arXiv:1205.3005)."}, "notes": ["The bands, and so the gap, were made self-consistent with spin–orbit coupling, with no atom moved.", "The crystal has an inversion, which with time reversal keeps every level twofold, so no band's spins are split."], "caution": "The crystal's structure or ground state is in some doubt; see the notes after the results.", "structure": {"cell": {"a": 4.22, "c": 11.251}, "sites": [["Cs", "1a", 0, 0, 0], ["Rb", "1b", 0, 0, 0.5], ["Zn", "2d", "1/3", "2/3", 0.26], ["As", "2d", "1/3", "2/3", 0.7407]], "relaxed_in": "r²SCAN+rVV10", "starting_structure": "a calculated one from the Alexandria database"}, "values": {"r²SCAN_gap_without_the_coupling_eV": 0.81, "r²SCAN_gap_with_the_coupling_eV": 0.73, "valence_top_at": "Γ", "conduction_bottom_at": "Γ", "valence_spin_splitting_meV": 0, "valence_spin_splitting_coefficient_α_eV_Å": 0, "conduction_spin_splitting_meV": 0, "conduction_spin_splitting_coefficient_α_eV_Å": 0}, "ground_state": {"method": "r²SCAN+rVV10", "program": "dft", "energy_above_hull_meV_per_atom": 2, "magnetic_order": "none"}, "notes_on_the_results": {"notes": ["Without the coupling, neither edge is a threefold level that lies clear of the other bands, so no split-off energy is given.", "The remaining notes are on the crystal's structure and ground state.", "At its size, the gap in r²SCAN+rVV10 is typically 20 to 40% too narrow, by our tests, and can be under half the real one."]}, "run_times": {"this_property": ["r²SCAN single point, 2 runs (6 atoms): 5 s (72 k-points) and 7 s (243 k-points) on 4 vCPUs (AMD EPYC).", "r²SCAN single point with band energies, 2 runs (6 atoms, 144 k-points): 5 s (bands at 4 k-points) and 11 s (bands at 122 k-points) on 4 vCPUs (AMD EPYC).", "r²SCAN+SOC single point with band energies (6 atoms, 144 k-points, with a search for the band edges over many further k-points): 12 s on 16 vCPUs (AMD EPYC).", "Together these used 5.1 vCPU-minutes."]}}